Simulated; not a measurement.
{"formula": "Y5Rh6Zn", "space_group": "Immm", "property": "orbital make-up of the electronic states", "method": {"name": "r²SCAN, with Löwdin's projections of the states", "program": "our DFT code", "known_error": "In our tests on 61 crystals, our DFT code and VASP agreed within 0.05 eV on a centre and 1 point on a share nine times in ten, but another choice of orbitals often changes a share by 10 to 60% of itself, and typically moves a centre by 0.1 eV, or by 0.3 for an early metal's d and 0.7 for a metal's p."}, "notes": ["Our DFT code projects the states on free atoms' orbitals, made orthogonal by Löwdin's method, and our own script averages over energy, so counts and shares are approximate.", "A shell's centre is the mean energy of the middle 80% of its filled states, over all its element's atoms, and its marks are the means around their 10% and 90% points. Its count includes its share of the bonds, so a formally empty shell has one too.", "In our tests against measurement (in arXiv:1505.05245 and arXiv:2007.11150), r²SCAN put the d states of Zn and Cd 1.6 to 3.2 eV too high.", "Energies are from the Fermi level, and states are counted down to −12 eV, or −17 for Y 4d and Zn 3d. A shell may have gaps between its marks, so its centre is a mean and needn't be a level. Weight in a distant band can pull a mark far out, and the centre too.", "Densities of states are of both spins, and are converged to about 5%, except beside narrow peaks and in dips. Those at the Fermi level are averaged over about 0.1 eV, so beside a steep edge they take in its tail.", "The rest of the states lies in shells that aren't named, such as most elements' outer s, or in no orbital, as between the atoms. Most metals' empty p shells aren't projected on, so their neighbours' counts and shares take in part of that weight.", "The d shell of Y is wide enough to take in part of the neighbours' states, so its weight in the filled states and at the Fermi level can be too high."], "structure": {"cell": {"a": 4.71, "b": 6.784, "c": 14.092}, "sites": [["Y", "2a", 0, 0, 0], ["Y", "4i", 0, 0, 0.3488], ["Y", "4j", 0.5, 0, 0.1725], ["Rh", "4h", 0, 0.2576, 0.5], ["Rh", "8l", 0, 0.2525, 0.1632], ["Zn", "2d", 0.5, 0, 0.5]], "relaxed_in": "r²SCAN", "starting_structure": "a calculated one from the Alexandria database"}, "values": {"filled_shells": {"Y 4d": {"electrons_per_atom": 2.0, "centre_eV": -2.64, "lower_mark_eV": -3.9, "upper_mark_eV": -0.8}, "Rh 4d": {"electrons_per_atom": 8.5, "centre_eV": -2.42, "lower_mark_eV": -3.6, "upper_mark_eV": -1.4}, "Zn 3d": {"electrons_per_atom": 10.0, "centre_eV": -7.02, "lower_mark_eV": -7.1, "upper_mark_eV": -7.0}}, "states_at_the_fermi_level_per_eV_per_atom": 0.27, "mean_states_per_eV_per_atom_in_ranges_from_the_fermi_level": {"−1.5 to 0 eV": 0.54, "−0.3 to 0 eV": 0.3, "0 to 0.3 eV": 0.31, "0 to 1.5 eV": 0.53}, "shares_at_the_fermi_level_percent": {"Y 4d": 40, "Rh 4d": 33, "the rest": 27}, "states_at_the_fermi_level_per_eV_per_atom_of_its_element": {"Y 4d": 0.25, "Rh 4d": 0.18, "Zn 3d": 0.005}}, "ground_state": {"method": "r²SCAN", "program": "our DFT code", "energy_above_hull_meV_per_atom": 32, "magnetic_order": "none"}, "notes_on_the_results": {"notes": ["Within 1.5 eV of the Fermi level the density of states, per eV and atom and averaged over about 0.1 eV, is highest (1.50) at the lower end of that range. Within 1.5 eV of the Fermi level it is lowest (0.26) at −0.05 eV."]}, "run_times": {"this_property": ["Our DFT code, r²SCAN single point with density of states (12 atoms, 8×8×8 k-mesh, 15×15×15 k-mesh for the density of states): 75 s on 16 vCPUs (AMD EPYC)."]}}